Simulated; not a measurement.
{"subject": "Diffusion of one Mn adatom at a close-packed step of Al(100)", "series": ["Adatoms at a close-packed step of Al(100), in which the adatom changes", "Mn adatoms at a close-packed step of metals' fcc (100) faces, in which the substrate's metal changes"], "substrate": "The cell has Al₈₀ and one adatom, in 11.28 × 12.93 Å at 84°, and is 23.8 Å high. It was cut from the fcc crystal (a = 3.990 Å in r²SCAN+rVV10), with close-packed rows along x, and its lowest 40 atoms are held. The slab is the vicinal (9 1 1) face, whose straight steps have no kinks and lie only four or five rows apart. The clean slab was relaxed in each semilocal method, also from one random shake, which found nothing lower by over 0.02 eV. No other reconstruction was tried, whatever the real face does.", "method": {"r²SCAN+rVV10": "Plane-wave PAW in the DFT code, with a cutoff of 510 eV (the middle of a smooth one), 3 × 3 k-points centred on Γ, Gaussian smearing of 0.15 eV extrapolated to zero, and a dipole correction. Spin is collinear, with a free moment. Each site and saddle is converged to 0.03 eV/Å on DFT's own forces, and each saddle's DFT curvature along its path is negative or nearly zero, unless a doubt says otherwise. Forces had an SCF tolerance of 1e-6 eV an atom, which is looser than the default. Each energy had the default, and the program's search for lower electronic states.", "PBEsol": "Converged in the same way at its own lattice constant (+0.6%), with a cutoff of 420 eV. Its points began at r²SCAN+rVV10's, and it had no search of its own for other sites or paths.", "RPBE": "Converged in the same way at its own lattice constant (+1.9%), with a cutoff of 420 eV. Its points began at r²SCAN+rVV10's, and it had no search of its own for other sites or paths.", "search": "The learned potential PET-OMat-S v1.0.0, corrected to this case's 32 r²SCAN+rVV10 points, proposed the structures. From 20 unlike places it found 4 sites and traced 6 paths between sites, and 1 exchange with one surface atom, of which DFT followed the lowest if it came within about 0.6 eV of the hops. Every energy here is DFT's, but which sites a saddle joins, and the stability of each point in other directions, rest on that corrected potential.", "left_out": "The energies have no zero-point or thermal part, and no spin–orbit coupling. The cell is neutral, and the surface has no defects but those named."}, "known_errors": ["Against 5 measured barriers along steps, r²SCAN+rVV10's median error is 35% (0.27 eV), and against 10 measured Ehrlich–Schwoebel barriers it is 0.15 eV (120% of their mean size), with 0.68 eV the worst. PBEsol's are 39% and 136%, and RPBE's 30% and 98%. Always guessing the median measured value would err by 18% and 0.05 eV (44%), so both miss our marks. It was noticed afterwards that one measured descent probably counts from a trap at the step's brink. Counted so, r²SCAN+rVV10's median error falls to 0.10 eV (85%), which still misses. Real steps have kinks, at which descent can be easier. On flat faces, mostly of metals, r²SCAN+rVV10's barriers have a median error of 26% against 87 measurements, which misses our mark of 20%.", "Against 26 measured adsorption energies of metal atoms, nearly all on metals, r²SCAN+rVV10's median error is 26% (0.53 eV; always guessing the measured median gives 15%), and it binds too strongly in 21. That misses our mark of 10%.", "A harder search from other starts, begun on another potential, was made for 7 random cases of this sort (1 slower one had not ended, and may do worse). It changed none of 27 barriers by over 0.03 eV, and 1 more had a value in only one of the searches. Rearranged structures are only met by chance, and it met one over 0.1 eV below the usual search's lowest in none of those cases.", "In 4 random cases at steps, one more layer with a finer k-mesh and more vacuum changed barriers by a mean of 0.02 eV (4% of their mean size) and at most 0.05 eV, and adsorption energies by a mean of 0.01 eV (1% or less of their mean size) and at most 0.01 eV. It changed one case's Ehrlich–Schwoebel barriers by more, from +0.09 to -0.06 eV by a hop, and from -0.07 to -0.16 by exchange. Wider terraces weren't tried. "], "meanings": "An adsorption energy is from the clean slab and the free atom, and is negative where the atom binds. The terrace's hop runs along the step, between the first and second rows behind the edge's own. A barrier for descending counts from the lowest site at the brink, or from the terrace's if the brink has none. An Ehrlich–Schwoebel barrier is the descent's saddle less that of the terrace's hop. In an exchange the adatom takes the place of an atom of the edge, and pushes it out to the step's foot. Exchange on the terrace and along the foot isn't covered, though on some (100) faces it is the terrace's easier move.", "doubts": ["Some of these results are doubtful; see the notes after them."], "energies_eV": {"barrier for hopping along the step's foot": {"r²SCAN+rVV10": 0.343, "PBEsol": 0.445, "RPBE": 0.359}, "barrier for descending by a hop": {"r²SCAN+rVV10": 0.962, "PBEsol": 1.287, "RPBE": 0.996}, "Ehrlich–Schwoebel barrier, by a hop": {"r²SCAN+rVV10": 0.213, "PBEsol": 0.276, "RPBE": 0.169}, "barrier for descending by exchange": {"r²SCAN+rVV10": 0.299, "PBEsol": 0.108, "RPBE": 0.185}, "Ehrlich–Schwoebel barrier, by exchange": {"r²SCAN+rVV10": -0.451, "PBEsol": -0.903, "RPBE": -0.641}, "energy at the step's foot, from the terrace": {"r²SCAN+rVV10": -0.366}, "adsorption energy at the step's foot": {"r²SCAN+rVV10": -2.942, "PBEsol": -3.472, "RPBE": -2.615}}, "not_found": ["The adsorption energy in the rearranged structure isn't given in r²SCAN+rVV10, as a structure that it uses has a whole endless row of the surface slid along, which only so small a cell allows."], "agreement_between_methods": ["The barrier for hopping along the step's foot spans 0.102 eV among these 3 methods, or 27% of their mean size.", "The adsorption energy at the step's foot spans 0.857 eV among these 3 methods, or 28% of their mean size.", "Of descent by a hop and descent by exchange, descent by exchange is lower in r²SCAN+rVV10, PBEsol and RPBE.", "They agree on the sign of each energy that more than one of them gives."], "rates_per_second": {"about": "At 25, 100, 250 and 400 °C, for crossing one copy of that saddle from the site that its barrier counts from, by transition-state theory with no tunnelling or recrossing. Every method takes r²SCAN+rVV10's prefactors, which treat the adatom alone, on a held slab, as a quantum harmonic oscillator. The prefactors haven't been checked against measurements, and an error of 0.1 eV in a barrier changes a rate 49-fold at 25 °C and 5.6-fold at 400 °C.", "hopping on the terrace": {"prefactor": "4.8e12, 4.8e12, 4.7e12, 4.7e12 (from vibrations of 3.6, 4.3 and 4.4 THz at the site, and 3.6 and 4.1 THz across the saddle)", "r²SCAN+rVV10": "1.2e1, 2.6e3, 1.2e6, 3.4e7", "PBEsol": "6.4e-4, 9.9e-1, 4.3e3, 4.4e5", "RPBE": "7.1e-1, 2.7e2, 2.3e5, 9.8e6", "fastest_over_slowest": "1.9e4, 2.6e3, 2.7e2, 78"}, "hopping along the step's foot": {"prefactor": "3.8e12, 3.8e12, 3.7e12, 3.7e12 (from vibrations of 3.6, 4.1 and 4.6 THz at the site, and 3.8 and 4.7 THz across the saddle)", "r²SCAN+rVV10": "6.0e6, 8.8e7, 1.9e9, 1.0e10", "PBEsol": "1.1e5, 3.7e6, 1.9e8, 1.7e9", "RPBE": "3.2e6, 5.3e7, 1.3e9, 7.7e9", "fastest_over_slowest": "53, 24, 9.6, 5.8"}, "descending by a hop": {"prefactor": "6.2e12, 6.1e12, 6.0e12, 6.0e12 (from vibrations of 3.7, 4.7 and 4.8 THz at the site, and 3.4 and 4.1 THz across the saddle)", "r²SCAN+rVV10": "3.4e-4, 6.2e-1, 3.3e3, 3.8e5", "PBEsol": "1.1e-9, 2.5e-5, 2.4e0, 1.4e3", "RPBE": "9.0e-5, 2.2e-1, 1.5e3, 2.1e5", "fastest_over_slowest": "3.1e5, 2.5e4, 1.4e3, 2.7e2"}, "descending by exchange": {"prefactor": "4.8e12, 4.8e12, 4.7e12, 4.7e12 (assumed to be that for hopping on the terrace, so these rates may be tenfold off or more)", "note": "The barrier is under 3 kT from 250 °C in PBEsol. The motion is then no longer by separate hops, and the rate is only a scale.", "r²SCAN+rVV10": "4.2e7, 4.4e8, 6.2e9, 2.7e10", "PBEsol": "7.2e10, 1.7e11, 4.3e11, 7.3e11", "RPBE": "3.6e9, 1.5e10, 7.8e10, 1.9e11", "fastest_over_slowest": "1.7e3, 3.8e2, 69, 27"}}, "sites_and_saddles_in_r²SCAN+rVV10": {"terrace site": {"nearest_neighbours_A": "1 Al at 2.59, 3 Al at 2.60", "distance_beyond_the_edge's_row_A": -4.13, "height_over_the_edge's_row_A": 1.55, "most_displaced_atom_of_the_slab": "Al, by 0.13 Å", "adatom's_Hirshfeld_moment_muB": 4.31, "cell's_moment_muB": 4.25, "change_in_the_work_function_eV": -0.27, "atoms_around_the_adatom_A": "Mn 0.00 0.00 0.00; Al -1.49 -1.22 -1.74; Al 1.49 1.70 -1.27; Al 1.49 -1.23 -1.74; Al -1.49 1.70 -1.28; Al 0.00 0.55 -3.45"}, "saddle on the terrace": {"nearest_neighbours_A": "2 Al at 2.57", "distance_beyond_the_edge's_row_A": -4.12, "height_over_the_edge's_row_A": 1.96, "most_displaced_atom_of_the_slab": "Al, by 0.22 Å", "adatom's_Hirshfeld_moment_muB": 4.86, "cell's_moment_muB": 4.74, "change_in_the_work_function_eV": -0.33, "adatom's_rough_share_of_the_motion_along_the_path": 0.92, "atoms_around_the_adatom_A": "Mn 0.00 0.00 0.00; Al 0.00 -1.22 -2.26; Al 0.00 1.85 -1.79; Al 2.80 1.64 -1.65; Al -2.81 1.64 -1.65; Al -2.80 -1.09 -2.08; Al 2.81 -1.10 -2.09"}, "site at the brink": {"energy_over_the_terrace_site_eV": -0.064, "nearest_neighbours_A": "2 Al at 2.56, 2 Al at 2.58", "distance_beyond_the_edge's_row_A": -1.29, "height_over_the_edge's_row_A": 1.46, "most_displaced_atom_of_the_slab": "Al, by 0.18 Å", "adatom's_Hirshfeld_moment_muB": 4.21, "cell's_moment_muB": 4.15, "change_in_the_work_function_eV": -0.28, "atoms_around_the_adatom_A": "Mn 0.00 0.00 0.00; Al 1.53 1.63 -1.25; Al -1.53 1.63 -1.25; Al 1.50 -1.30 -1.64; Al -1.51 -1.30 -1.63; Al 0.00 0.48 -3.35"}, "saddle of the descent by a hop": {"energy_over_the_terrace_site_eV": 0.898, "nearest_neighbours_A": "2 Al at 2.61", "distance_beyond_the_edge's_row_A": 0.7, "height_over_the_edge's_row_A": 1.95, "most_displaced_atom_of_the_slab": "Al, by 0.15 Å", "adatom's_Hirshfeld_moment_muB": 5.02, "cell's_moment_muB": 5.2, "change_in_the_work_function_eV": -0.4, "adatom's_rough_share_of_the_motion_along_the_path": 0.96, "atoms_around_the_adatom_A": "Mn 0.00 0.00 0.00; Al 1.55 -0.36 -2.07; Al -1.55 -0.36 -2.07; Al 0.00 1.43 -3.61; Al 1.40 -3.11 -2.42; Al -1.41 -3.11 -2.42"}, "saddle of the descent by exchange": {"energy_over_the_terrace_site_eV": 0.235, "nearest_neighbours_A": "1 Al at 2.48, 2 Al at 2.49, 1 Al at 2.56, 1 Al at 2.68", "distance_beyond_the_edge's_row_A": -1.12, "height_over_the_edge's_row_A": 0.63, "most_displaced_atom_of_the_slab": "Al, by 1.00 Å, with its neighbours 1 Mn at 2.48, 1 Al at 2.58, 1 Al at 2.63 Å", "adatom's_Hirshfeld_moment_muB": 3.76, "cell's_moment_muB": 3.54, "change_in_the_work_function_eV": -0.07, "adatom's_rough_share_of_the_motion_along_the_path": 0.48, "atoms_around_the_adatom_A": "Mn 0.00 0.00 0.00; Al -1.40 2.04 -0.13; Al 2.07 1.31 -0.44; Al -1.26 -2.02 -0.73; Al 1.85 -1.57 -0.82; Al 0.49 0.19 -2.63; Al -2.25 0.23 -2.37; Al 0.39 2.96 -2.04; Al 0.40 -2.59 -3.06; Al -3.92 1.32 -0.42"}, "site at the step's foot": {"energy_over_the_terrace_site_eV": -0.366, "nearest_neighbours_A": "2 Al at 2.62, 2 Al at 2.70, 1 Al at 2.72", "distance_beyond_the_edge's_row_A": 2.81, "height_over_the_edge's_row_A": -0.25, "most_displaced_atom_of_the_slab": "Al, by 0.14 Å", "adatom's_Hirshfeld_moment_muB": 4.26, "cell's_moment_muB": 4.16, "change_in_the_work_function_eV": -0.15, "atoms_around_the_adatom_A": "Mn 0.00 0.00 0.00; Al 1.49 -1.03 -1.90; Al -1.49 -1.03 -1.90; Al -1.44 1.80 -1.41; Al 1.43 1.80 -1.41; Al 0.00 -2.71 -0.17; Al 0.00 0.73 -3.66; Al 2.85 -2.79 -0.20; Al -2.85 -2.79 -0.20"}, "saddle along the step's foot": {"energy_over_the_terrace_site_eV": -0.023, "nearest_neighbours_A": "1 Al at 2.51, 2 Al at 2.74, 1 Al at 2.76", "distance_beyond_the_edge's_row_A": 2.44, "height_over_the_edge's_row_A": 0.13, "most_displaced_atom_of_the_slab": "Al, by 0.33 Å", "adatom's_Hirshfeld_moment_muB": 4.45, "cell's_moment_muB": 4.31, "change_in_the_work_function_eV": -0.16, "adatom's_rough_share_of_the_motion_along_the_path": 0.79, "atoms_around_the_adatom_A": "Mn 0.00 0.00 0.00; Al -0.01 -0.64 -2.43; Al 1.42 -2.30 -0.48; Al -1.42 -2.30 -0.48; Al 0.00 2.16 -1.71; Al 2.82 -0.53 -2.09; Al -2.83 -0.53 -2.10; Al -2.83 2.22 -1.74; Al 2.83 2.23 -1.74"}, "rearranged structure": {"energy_over_the_terrace_site_eV": -0.684, "nearest_neighbours_A": "1 Al at 2.66, 2 Al at 2.72, 2 Al at 2.73, 2 Al at 2.80, 1 Al at 2.81", "distance_beyond_the_edge's_row_A": 0.13, "height_over_the_edge's_row_A": -0.16, "most_displaced_atom_of_the_slab": "Al, by 2.80 Å, with its neighbours 1 Mn at 2.66, 2 Al at 2.70, 1 Al at 2.76, 1 Al at 2.77 Å", "adatom's_Hirshfeld_moment_muB": 3.82, "cell's_moment_muB": 3.59, "change_in_the_work_function_eV": 0.01, "atoms_around_the_adatom_A": "Mn 0.00 0.00 0.00; Al 0.00 2.62 0.46; Al -1.47 1.65 -1.58; Al 1.46 1.65 -1.59; Al 1.40 -1.13 -2.05; Al -1.41 -1.14 -2.05; Al 2.79 -0.09 0.14; Al -2.79 -0.11 0.14; Al -0.01 -2.80 -0.25; Al -0.01 0.63 -3.80; Al 2.81 -2.85 -0.25; Al -2.83 -2.87 -0.25"}}, "clean_surface": {"work_function_eV": {"r²SCAN+rVV10": 4.39, "PBEsol": 4.31, "RPBE": 4.2}}, "free_atom": {"moment_muB": {"r²SCAN+rVV10": 5.0, "PBEsol": 5.0, "RPBE": 5.0}}, "notes_on_the_results": {"doubts": ["The search met a structure in which the atom has gone beneath the surface, or displaced or reacted with its atoms, and which is 0.32 eV lower in r²SCAN+rVV10. So any barriers are those of a metastable adatom, and the barrier to that structure, which wasn't calculated, may be lower."]}, "run_times": ["r²SCAN+rVV10 relaxation of a bulk metal in the DFT code (1 atoms): 7 s on 8 vCPUs (AMD EPYC).", "r²SCAN+rVV10 relaxation of a clean slab (80 atoms): 227 s on 16 vCPUs (Intel Xeon 6975P-C).", "search for sites and paths on the learned potential PET-OMat-S v1.0.0 (81 atoms): 129 s on 8 vCPUs (Intel Xeon).", "r²SCAN+rVV10 single points that steer the search in the DFT code, 7 runs (81 atoms): 10 to 24 s each on one H100.", "search for sites and paths on the learned potential PET-OMat-S v1.0.0, corrected to the DFT points so far, 2 runs (81 atoms): 226 to 269 s each on 8 vCPUs (Intel Xeon).", "r²SCAN+rVV10 points that settle a minimum, and its search for lower states, in the DFT code, 4 runs (81 atoms): 24 to 39 s each on one H100.", "r²SCAN+rVV10 points that settle a saddle, and its search for lower states, in the DFT code, 4 runs (81 atoms): 32 to 41 s each on one H100.", "r²SCAN+rVV10 single point of a clean slab, with the search for lower states, in the DFT code (80 atoms): 228 s on 16 vCPUs (AMD EPYC).", "r²SCAN+rVV10 states of a free atom in the DFT code (1 atoms): 39 s on 8 vCPUs (AMD EPYC).", "r²SCAN+rVV10 single points for the adatom's vibrations in the DFT code, 6 runs (81 atoms): 27 to 37 s each on one H100.", "PBEsol relaxation of a bulk metal in the DFT code (1 atoms): 5 s on 8 vCPUs (AMD EPYC).", "PBEsol relaxation of a clean slab, 2 runs (80 atoms): 22 to 77 s each on 16 vCPUs (Intel Xeon).", "PBEsol single point of a clean slab, with the search for lower states, in the DFT code (80 atoms): 128 s on 16 vCPUs (Intel Xeon).", "PBEsol states of a free atom in the DFT code (1 atoms): 10 s on 8 vCPUs (AMD EPYC).", "PBEsol points that settle a minimum, and its search for lower states, in the DFT code, 3 runs (81 atoms): 27 to 46 s each on one H100.", "PBEsol points that settle a saddle, and its search for lower states, in the DFT code, 4 runs (81 atoms): 27 to 34 s each on one H100.", "RPBE relaxation of a bulk metal in the DFT code (1 atoms): 6 s on 8 vCPUs (AMD EPYC).", "RPBE relaxation of a clean slab, 2 runs (80 atoms): 27 to 114 s each on 16 vCPUs (Intel Xeon, Intel Xeon 6975P-C).", "RPBE single point of a clean slab, with the search for lower states, in the DFT code (80 atoms): 258 s on 16 vCPUs (AMD EPYC 9755).", "RPBE states of a free atom in the DFT code (1 atoms): 13 s on 8 vCPUs (AMD EPYC).", "RPBE points that settle a minimum, and its search for lower states, in the DFT code, 3 runs (81 atoms): 21 to 37 s each on one H100.", "RPBE points that settle a saddle, and its search for lower states, in the DFT code, 4 runs (81 atoms): 26 to 73 s each on one H100."]}